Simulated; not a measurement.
{"formula": "Tl2CaPbO6", "space_group": "R3", "property": "spin–orbit splittings at the band edges", "method": {"name": "r²SCAN with spin–orbit coupling", "program": "dft", "known_error": "In our tests on 11 semiconductors with no atom heavier than tellurium, r²SCAN's split-off energies were typically 5% under the measured ones (in Carrier and Wei, arXiv:cond-mat/0403409), while its gaps are usually too narrow, and its spin splittings have had only one test against measurement (Sakano et al., arXiv:1205.3005)."}, "notes": ["The bands, and so the gap, were made self-consistent with spin–orbit coupling, with no atom moved.", "Coordinates of k are in the reciprocal axes of the conventional cell."], "caution": "Some of these results are doubtful; see the notes after them.", "structure": {"cell": {"a": 5.753, "c": 15.095}, "sites": [["Tl", "3a", 0, 0, 0], ["Tl", "3a", 0, 0, 0.4991], ["Ca", "3a", 0, 0, 0.22], ["Pb", "3a", 0, 0, 0.7141], ["O", "9b", 0.0058, 0.7177, 0.6152], ["O", "9b", 0.0357, 0.3542, 0.7777]], "relaxed_in": "r²SCAN", "starting_structure": "a calculated one from the Alexandria database"}, "values": {"r²SCAN_gap_without_the_coupling_eV": 0.63, "r²SCAN_gap_with_the_coupling_eV": 0.59, "valence_top_at": "near k = (0, 0, 0.25)", "conduction_bottom_at": "Γ", "valence_spin_splitting_meV": 14, "valence_spin_splitting_coefficient_α_eV_Å": 0.06, "conduction_spin_splitting_meV": 0, "conduction_spin_splitting_coefficient_α_eV_Å": 0.15}, "ground_state": {"method": "r²SCAN", "program": "dft", "energy_above_hull_meV_per_atom": 18, "magnetic_order": "none"}, "notes_on_the_results": {"notes": ["r²SCAN's gap with the coupling, 0.59 eV, is well under HSE06's with spin–orbit coupling, 1.29, which can make the spin splittings many times too large.", "Without the coupling, neither edge is a threefold level that lies clear of the other bands, so no split-off energy is given.", "Spins at the valence edge: the band's two branches lie 14 meV apart. The edge lies 0.104 Å⁻¹ from Γ, where time reversal makes them meet, and 1.8 meV higher than the band there. Near Γ they part by 2αk, with a linear coefficient α of 0.06 eV Å along [0 0 1] and under 0.05 across it. The spins keep mostly to one axis, along [0 0 1]. Their component along it makes up 100% of their squared length, with each direction of k weighted by its splitting squared. But the spin–orbit field that splits the branches keeps less to one axis than the spins do, since they follow it more fully along some axes than along others. The field's share, which is the largest α² over the sum of α² along α's three principal axes, is 83%, and counts as the overall share. Rashba's pattern makes up 0% of the spins' squared length, with the same weights.", "Spins at the conduction edge: the band's two branches lie within 1 meV of each other. Near Γ they part by 2αk, with a linear coefficient α of 0.15 eV Å across [0 0 1] and next to nothing along it. The spins circle round the point at right angles to k, in Rashba's pattern. Their component along any one axis makes up at most 50% of their squared length, with each direction of k weighted by its splitting squared. Rashba's pattern makes up 100% of the spins' squared length, with the same weights.", "The remaining notes are on the crystal's structure and ground state.", "At its size, the gap in r²SCAN is typically 20 to 40% too narrow, by our tests, and can be under half the real one."]}, "run_times": {"this_property": ["r²SCAN+SOC single point with band energies (10 atoms, 100 k-points, with a search for the band edges over many further k-points): 19 s on 16 vCPUs (Intel Xeon)."]}}